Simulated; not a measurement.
{"reaction": "Mg(acac)2(NHMe2) → Mg(acac)2 + HNMe2", "what": "Loss of NHMe2 from bis(acetylacetonato)(dimethylamine)magnesium as a neutral molecule, in the gas", "ligands": {"acac": "acetylacetonato", "NHMe2": "dimethylamine"}, "about": "Each species is calculated as one uncharged molecule in vacuum, in its lowest form found, whatever its form in a real solid, liquid or vapour. Molecules are chosen to fill series, and some have never been made.", "series": ["Loss of L from Mg(acac)2L as a neutral molecule, in the gas"], "method": {"program": "The DFT code, in Gaussian basis sets, with all electrons and scalar relativity (X2C).", "structures": "Shapes, conformers and spins were searched with the learned potential OrbMol-v2. The lowest few of each spin were then relaxed in PBE0-D3(BJ), which also gave the harmonic vibrations. That used x2c-TZVPPall on C and H, and the energies' basis on other atoms.", "energies": "Single points on those structures, each with a search for lower electronic states, in x2c-TZVPPall (quadruple zeta from K on) with added diffuse functions, and with no counterpoise correction. Open shells are unrestricted, and so is a singlet where that lowers it. Each species has the spin that is lowest in ωB97M-V, which is the main method. ωB97M(2) is a double hybrid.", "CCSD(T)": "On restricted Hartree–Fock orbitals, in x2c-TZVPPall, plus MP2's change on going to x2c-QZVPPall with added diffuse functions. Hf to Hg instead have cc-pwCVTZ-PP and cc-pwCVQZ-PP, with core potentials. The valence is correlated, with any shells just under it, and the rest is frozen. It isn't extrapolated to a complete basis.", "thermal_terms": "An ideal gas at 1 bar, of rigid rotors with PBE0-D3(BJ)'s unscaled harmonic vibrations. The entropy of modes under about 100 cm⁻¹ is damped by Grimme's formula. Only one conformer counts, so entropies and free energies of floppy molecules are rough. All the methods share these terms, and the spin–orbit shift.", "charges_and_bond_orders": "Intrinsic charges and spin populations come from the DFT code's own form of intrinsic atomic orbitals, and bond orders are Wiberg–Mayer indices in similar orbitals.", "spin_orbit_coupling": "Only degenerate radicals' first-order lowering is counted, from their PBE0 orbitals, or for a free atom from the DFT code's built-in PBE atom."}, "check_against_measurements": "This reaction counts as unchecked, as the check had too few cases like it. On 25 measured binding enthalpies of neutral ligands (mostly CO on transition metals, and amines and ethers on group 13), ωB97M-V is off by a mean of 13 kJ/mol (12%), and misses the marks that were set beforehand.", "check_of_the_search": "Of 139 random reactions that were searched again, with 2.5 times the effort and other random starts, 0 of 263 species and 2 of 32 saddles came out over 4 kJ/mol lower. The largest fall in a barrier was 41 kJ/mol (13%). The reaction enthalpies moved by a mean of 0.1 kJ/mol (0.04%). That leaves out 1 whose repeat hadn't ended.", "products_less_reactants": {"enthalpy_at_298_K_kJ_per_mol": {"ωB97M-V": 66.9, "PBE0-D3(BJ)": 64.2, "r²SCAN-D4": 66.6, "ωB97M(2)": 68.4, "CCSD(T)": 68.8}, "agreement": "The 5 values agree on its sign. They span 5 kJ/mol, or 7% of ωB97M-V's.", "its_parts_kJ_per_mol": {"ωB97M-V electronic energy": 74.0, "spin–orbit shift": 0.0, "PBE0-D3(BJ) zero-point energy": -5.9, "heating to 298 K": -1.3}, "PBE0-D3(BJ)_entropy_at_298_K_J_per_mol_K": 149, "ωB97M-V_Gibbs_energy_at_1_bar_kJ_per_mol": {"298 K": 23, "500 K": -10, "700 K": -42}, "D3(BJ)_dispersion's_part_of_PBE0's_value_kJ_per_mol": 21.2}, "the_broken_bond_in_PBE0-D3(BJ)": {"ligand": "NHMe2", "distances_Å": {"Mg–N": 2.186}, "bond_order": 0.12, "relaxed_force_constant_N_per_m": 74, "ligand's_intrinsic_charge_e": 0.04, "ligand's_Bader_charge_e": 0.03, "electronic_energy_to_part_the_unrelaxed_fragments_kJ_per_mol": 114, "their_relaxation_afterwards_kJ_per_mol": {"the rest": -41, "the ligand": -1}}, "ceilings_on_the_rate": {"method": "A rough ceiling, as no path was searched: the equilibrium constant, times the rate at which the two products would rejoin if every collision of hard spheres 5 Å across did so, and at most kT/h. A barrier to rejoining, a change of spin or the need to line up makes the real rate lower, perhaps by powers of ten. It's the forward rate alone, in the high-pressure limit, so a small molecule at a reactor's pressure can be far slower, and a surface far faster. The rates aren't checked against measurements, and an error of 10 kJ/mol changes one 8-fold at 300 °C. The methods share their entropies, whose error can be tenfold too, and isn't in the spread.", "200 °C": {"log10_of_the_rate_per_s": {"ωB97M-V": 10.4, "PBE0-D3(BJ)": 10.7, "r²SCAN-D4": 10.4, "ωB97M(2)": 10.2, "CCSD(T)": 10.2}, "spread_across_methods_in_powers_of_ten": 0.5, "in_ωB97M-V": {"set_by": "the products' parting", "ΔH_kJ_per_mol": 64, "log10_of_the_prefactor_of_exp(−ΔH/RT)_per_s": 17.5}}, "300 °C": {"log10_of_the_rate_per_s": {"ωB97M-V": 11.7, "PBE0-D3(BJ)": 12.0, "r²SCAN-D4": 11.7, "ωB97M(2)": 11.6, "CCSD(T)": 11.5}, "spread_across_methods_in_powers_of_ten": 0.4, "in_ωB97M-V": {"set_by": "the products' parting", "ΔH_kJ_per_mol": 63, "log10_of_the_prefactor_of_exp(−ΔH/RT)_per_s": 17.4}}, "400 °C": {"log10_of_the_rate_per_s": {"ωB97M-V": 12.6, "PBE0-D3(BJ)": 12.8, "r²SCAN-D4": 12.7, "ωB97M(2)": 12.5, "CCSD(T)": 12.5}, "spread_across_methods_in_powers_of_ten": 0.4, "in_ωB97M-V": {"set_by": "the products' parting", "ΔH_kJ_per_mol": 61, "log10_of_the_prefactor_of_exp(−ΔH/RT)_per_s": 17.4}}}, "species": [{"species": "Mg(acac)2(NHMe2)", "name": "bis(acetylacetonato)(dimethylamine)magnesium", "formula": "C12H21MgNO4", "spin": "singlet", "starts_relaxed": {"by the learned potential": 48, "by DFT, until clearly higher": 3}, "in_PBE0-D3(BJ)": {"bonds_to_the_centre": [{"ligand": "acac", "count": 2, "binds": "by 2 of its 2 possible donor atoms", "distances_Å": {"Mg–O": [1.977, 2.022]}, "sum_of_those_bonds'_orders": 0.28, "ligand's_intrinsic_charge_e": -0.84}, {"ligand": "NHMe2", "count": 1, "distances_Å": {"Mg–N": 2.186}, "bond_order": 0.12, "relaxed_force_constant_N_per_m": 74, "ligand's_intrinsic_charge_e": 0.04}], "angles_degrees": {"N–Mg–O": [84, 88, 111, 120], "O–Mg–O": [88, 89, 94, 96, 129, 172]}, "centre's_charge_e": {"intrinsic": 1.64, "Bader": 1.76}, "dipole_moment_D": 2.37, "highest_filled_level_eV": -6.2, "orbital_gap_eV": 5.46, "zero_point_energy_kJ_per_mol": 843.3, "entropy_at_298_K_J_per_mol_K": 670, "strongest_harmonic_infrared_bands_[cm⁻¹,km/mol]": [[923, 173], [1455, 278], [1546, 457], [1572, 830], [1663, 1044]], "atoms_Å": "Mg 0.000 0.000 0.000; C 2.885 2.707 -1.643; C 1.569 2.243 -1.087; O 1.473 1.007 -0.852; C 0.555 3.184 -0.871; C -0.718 2.861 -0.380; C -1.730 3.959 -0.208; O -1.093 1.700 -0.068; H 3.096 2.160 -2.564; H 3.677 2.454 -0.935; H 2.906 3.777 -1.842; H 0.761 4.218 -1.108; H -1.351 4.934 -0.509; H -2.621 3.720 -0.794; H -2.037 3.995 0.839; C -0.247 -1.288 4.076; C 0.100 -1.337 2.615; O -0.297 -0.360 1.920; C 0.822 -2.433 2.128; C 1.205 -2.588 0.787; C 1.987 -3.810 0.394; O 0.940 -1.775 -0.136; H 0.193 -0.389 4.514; H 0.100 -2.163 4.623; H -1.330 -1.196 4.183; H 1.108 -3.203 2.829; H 1.446 -4.345 -0.390; H 2.171 -4.482 1.230; H 2.940 -3.495 -0.036; C -2.280 -1.950 -0.570; N -1.612 -0.830 -1.221; C -1.154 -1.164 -2.565; H -3.121 -2.334 -1.159; H -1.560 -2.755 -0.424; H -2.643 -1.639 0.410; H -2.247 -0.041 -1.267; H -1.963 -1.547 -3.199; H -0.375 -1.923 -2.492; H -0.723 -0.281 -3.037"}}, {"species": "Mg(acac)2", "name": "bis(acetylacetonato)magnesium", "formula": "C10H14MgO4", "spin": "singlet", "starts_relaxed": {"by the learned potential": 32, "by DFT, until clearly higher": 1}, "in_PBE0-D3(BJ)": {"bonds_to_the_centre": [{"ligand": "acac", "count": 2, "binds": "by 2 of its 2 possible donor atoms", "distances_Å": {"Mg–O": [1.942, 1.942]}, "sum_of_those_bonds'_orders": 0.32, "ligand's_intrinsic_charge_e": -0.83}], "angles_degrees": {"O–Mg–O": [93, 118]}, "centre's_charge_e": {"intrinsic": 1.66, "Bader": 1.77}, "dipole_moment_D": 0.0, "highest_filled_level_eV": -6.64, "orbital_gap_eV": 5.39, "zero_point_energy_kJ_per_mol": 594.4, "entropy_at_298_K_J_per_mol_K": 547, "strongest_harmonic_infrared_bands_[cm⁻¹,km/mol]": [[547, 156], [1452, 447], [1520, 630], [1573, 917], [1651, 1184]], "atoms_Å": "Mg 0.000 0.000 0.000; C -1.917 2.433 2.884; C -1.479 1.197 2.156; O -0.734 1.383 1.150; C -1.909 -0.053 2.619; C -1.576 -1.283 2.035; C -2.111 -2.546 2.641; O -0.843 -1.427 1.013; H -2.450 3.083 2.188; H -1.032 2.980 3.217; H -2.553 2.216 3.739; H -2.544 -0.071 3.492; H -1.272 -3.189 2.917; H -2.732 -2.364 3.515; H -2.689 -3.083 1.887; C 4.027 -0.095 -1.298; C 2.530 -0.033 -1.365; O 1.925 -0.063 -0.254; C 1.909 0.052 -2.618; C 0.524 0.116 -2.825; C 0.000 0.206 -4.227; O -0.348 0.107 -1.908; H 4.389 0.743 -0.698; H 4.321 -1.009 -0.778; H 4.495 -0.068 -2.280; H 2.545 0.069 -3.491; H -0.595 1.116 -4.325; H 0.792 0.207 -4.973; H -0.672 -0.635 -4.408"}}, {"species": "HNMe2", "name": "dimethylamine", "formula": "C2H7N", "smiles": "CNC", "spin": "singlet"}], "run_times": ["search over shapes, conformers and spins, with the learned potential OrbMol-v2, 3 runs (10 to 39 atoms): 16 to 686 s each on 4 vCPUs (AMD EPYC).", "PBE0-D3(BJ) relaxations and vibrations, in the DFT code, 2 runs (29 to 39 atoms): 224 to 1,168 s each on 16 vCPUs (AMD EPYC).", "single points in four functionals, with PBE0's charges and bond orders, in the DFT code, 2 runs (29 to 39 atoms): 150 to 310 s each on 16 vCPUs (AMD EPYC).", "PBE0-D3(BJ) relaxations and vibrations, in the DFT code (10 atoms): 17 s on 4 vCPUs (AMD EPYC).", "single points in four functionals, with PBE0's charges and bond orders, in the DFT code (10 atoms): 28 s on 4 vCPUs (AMD EPYC).", "CCSD(T) in a triple-zeta basis, and MP2 in a quadruple-zeta one, in the DFT code, 2 runs (29 to 39 atoms): 49 to 167 s each on one H200.", "CCSD(T) in a triple-zeta basis, and MP2 in a quadruple-zeta one, in the DFT code (10 atoms): 11 s on 8 vCPUs (AMD EPYC).", "PBE0-D3(BJ) single points of the two unrelaxed fragments, in the DFT code (29 atoms): 20 s on 16 vCPUs (AMD EPYC)."]}